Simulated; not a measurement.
{"formula": "AgCrOF4", "space_group": "P-1", "property": "magnetic ordering temperature, exchange couplings and magnons", "method": {"name": "r²SCAN linear response, with a classical Monte Carlo", "program": "The DFT code and UppASD 6.0.2"}, "notes": ["The spins are turned slightly, with all the electrons free to relax, and the energy is mapped on E = −Σ J e·e over pairs of unit vectors, so a positive J favours parallel spins.", "The response leaves out the U with which the crystal was relaxed.", "The Curie–Weiss temperature is much rougher than an ordering temperature, and can have the wrong sign where couplings compete.", "A coupling's neighbours are the number of such pairs that an atom of its first site has, on average.", "The remaining notes are on the crystal's structure and ground state.", "r²SCAN+U can choose the wrong magnetic order, or give one to a crystal that really has none."], "caution": "Some of these results are doubtful; see the notes after them.", "values": {"curie_temperature_K": 441, "mean_field_temperature_K": 894, "curie_weiss_temperature_K": 894, "model_keeps_the_order": true, "magnon_bandwidth_meV": 478, "spin_wave_stiffness_meV_Å2": 1000, "exchange_stiffness_pJ_per_m": 4.5, "mean_spins_by_hirshfeld_partitioning_μB": {"Cr": 1.87}, "chief_couplings": [{"pair": "Cr–Cr", "distance_Å": 3.56, "neighbours": 2, "J_meV": 101.4}, {"pair": "Cr–Cr", "distance_Å": 5.14, "neighbours": 2, "J_meV": 3.5}, {"pair": "Cr–Cr", "distance_Å": 5.41, "neighbours": 2, "J_meV": 3.9}, {"pair": "Cr–Cr", "distance_Å": 7.12, "neighbours": 2, "J_meV": -3.3}]}, "structure": {"cell": {"a": 3.562, "b": 5.16, "c": 5.405, "alpha": 78.73, "beta": 76.14, "gamma": 69.4}, "sites": [["Ag", "1a", 0, 0, 0], ["Cr", "1h", 0.5, 0.5, 0.5], ["O", "1g", 0, 0.5, 0.5], ["F", "2i", 0.2801, 0.8305, 0.6534], ["F", "2i", 0.5177, 0.7135, 0.1706]], "relaxed_in": "r²SCAN+U (U = 1 eV on Cr)", "starting_structure": "a calculated one, made by putting other elements into a structure from the Materials Project or the Crystallography Open Database and relaxing it with the learned potential PET-OMat"}, "ground_state": {"method": "r²SCAN+U", "program": "dft", "energy_above_hull_meV_per_atom": 131, "magnetic_order": "ferrimagnetic"}, "notes_on_the_results": {"notes": ["An oxide or a halide without a gap is often a false metal, whose couplings can be far from the real crystal's.", "In this calculation it is a metal. The moments on Ag (0.47 μB) and O (0.31 μB) count as induced, and not as spins. Induced moments are by Hirshfeld's partitioning. The spins of Cr are given the atoms' own moments, by Hirshfeld's partitioning, since the DFT code's figure for the moment that turns with each is much smaller, or of the other sign. The magnons depend on that choice, and are rough.", "All of one atom's couplings add up to: Cr +231 meV. The model fades them out between 12 and 24 Å, and each sum is of the faded ones, though the chief couplings are given whole.", "In the model this order is stable against every small turn, so no spiral, canting or other order lies lower.", "The magnons are from linear spin-wave theory without anisotropy. Their stiffness is the geometric mean of three principal values that run from 450 to 2700 meV Å². The stiffness is for the crystal's own net moment, which is 0.53 times the sum of the model's spins. The higher magnons would be broadened by the electrons' spin flips.", "The response is on a k-mesh of 1,056 points, with a smearing of 0.1 eV.", "A metal's distant couplings converge slowly. In our test on 142 metals of up to 16 atoms, by the force theorem, a k-mesh 1.5 times as fine, with the couplings faded out by 36 Å, changed the mean-field temperature by a median 1%. It changed those stiffnesses and magnon speeds that we would give as values by a median 3%, and one in ten by over 14%, and it reversed the order's stability against small turns in 9 of the metals.", "The remaining notes are on the crystal's structure and ground state.", "The crystal comes out as a metal with its U, which suits insulators: a U favours moments, and an order of charges or orbitals that would open a gap can be missed."]}, "run_times": {"this_property": ["r²SCAN single point (7 atoms, 168 k-points, spin-polarised, light settings): 15 s on 4 vCPUs (AMD EPYC).", "r²SCAN single point with exchange couplings (7 atoms, 1,056 k-points, spin-polarised): 16 min on 8 vCPUs (Intel Xeon).", "UppASD, classical Heisenberg Monte Carlo temperature scan with the model's ground state and spin waves (1 spin and 322 couplings per cell, supercells of some thousands of spins): 2.9 min on 2 vCPUs (AMD EPYC).", "Together these used 2.2 vCPU-hours."]}}